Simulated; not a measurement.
{"formula": "RbNI", "space_group": "P2_1/c", "property": "Bader charges", "method": {"name": "r²SCAN+rVV10, with Bader's analysis of the density", "program": "our DFT code", "known_error": "In our tests on over 100 crystals, our DFT code's and VASP's mean charges of an element differed by 0.01 e in the median, and by about 0.3 e at most, in perchlorates, where our DFT code's match a calculation with all the electrons."}, "notes": ["A Bader charge is not an oxidation state: in a salt it's usually smaller, and in an alloy it also counts how the atoms share the space.", "Our own script averages the atoms' charges, and gives any maximum of the density on a bond between two like atoms of a non-metal or metalloid to those atoms.", "The values leave out spin–orbit coupling.", "The remaining notes are on the crystal's structure and ground state.", "The gap in r²SCAN+rVV10 is typically 20 to 30% too narrow, by our tests.", "With spin–orbit coupling a gap in r²SCAN+rVV10 is usually too narrow, so it needn't be nearer the real one than the gap without."], "structure": {"cell": {"a": 10.659, "b": 5.149, "c": 10.143, "beta": 103.79}, "sites": [["Rb", "4e", 0.1659, 0.2473, 0.4166], ["N", "4e", 0.456, 0.0587, 0.989], ["I", "4e", 0.1861, 0.75, 0.1717]], "relaxed_in": "r²SCAN+rVV10", "starting_structure": "a calculated one from the Alexandria database"}, "values": {"mean_charges_e": {"Rb": 0.83, "N": -0.01, "I": -0.82}, "mean_basin_volumes_Å3": {"Rb": 30.4, "N": 18.4, "I": 63.8}}, "ground_state": {"method": "r²SCAN+rVV10", "program": "our DFT code", "energy_above_hull_meV_per_atom": 49, "magnetic_order": "none"}, "notes_on_the_results": {"notes": ["The basins leave out 17% of the cell, where the density is under 0.001 electrons per bohr³."]}, "run_times": {"this_property": ["Our DFT code, r²SCAN+rVV10 single point with Bader charges (12 atoms, 72 k-points): 21 s on 16 vCPUs (Intel Xeon)."]}}